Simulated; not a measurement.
{"formula": "Ca3MnN3", "space_group": "Cmcm", "property": "lattice thermal conductivity", "of": {"temperature_K": 600}, "method": {"name": "the phonons' Boltzmann equation with three-phonon, four-phonon and isotope scattering but none by spins, and wave-like tunnelling between branches, on forces from r²SCAN", "program": "The DFT code, phono3py 4.13 and FourPhonon 1.3, with our own scripts for the force constants", "known_error": "In our test of r²SCAN near 300 K on 44 crystals that are bonded in three dimensions, it lay typically 13% above single crystals' measured values and 50% above polycrystals', and one in ten was off by a factor of 2. None of those was a metal or a magnet, or held hydrogen."}, "notes": ["The crystal is taken as perfectly ordered, and any mixing of its elements on one kind of site, as in a solid solution, would usually lower the conductivity, and greatly if their masses differ widely.", "The conductivity is a mean over directions, for the perfect lattice as it is at 0 K, whether or not that survives to this temperature.", "The force constants were fitted to the forces in 100 randomly displaced supercells, with Born charges found by perturbation theory with PBEsol+U, on the crystal as relaxed in that, with a U of 3.9 eV on Mn.", "The forces are those of the antiferromagnetic state that was calculated, at 0 K. Heat that the spins carry is left out, and so is their scattering of phonons. That scattering would lower the lattice's part, above all where the spins are disordered. In our test at 300 K, MnF₂, MnO and MnTe, and NiO and Fe₂O₃ with a U, came out at 0.7 to 1.4 times their measured conductivities, but Cr₂O₃ at 3.4 times.", "The strongest bonds set the cubic forces' share, which says little of a loosely held atom.", "The carriers' medians are weighted by the heat that each mode carries, and that of the free path needn't be the product of the other two. These medians follow whichever modes still carry the heat, so more scattering can raise them.", "Branches are counted from the lowest at each wavevector.", "The phonons' mesh has 450 wavevectors, and a listed mode's share of the heat is that of all its equivalent wavevectors together. The modes nearest Γ also stand for the longer waves that the mesh misses, so their shares, and those of the lowest frequencies, depend on the mesh.", "Tunnelling between branches is in the conductivity, and is left out of the shares of the heat and of the medians.", "The grains' walls are taken to scatter every phonon. The values by axis within one grain have the bulk crystal's tunnelling.", "An element's sites are numbered in the order in which the structure lists them.", "The heat capacity and the diffusivity too are the vibrations' alone.", "Wavevectors q are in the reciprocal axes of the conventional cell. After ≡ comes the shortest equivalent one.", "The remaining notes are on the crystal's structure and ground state.", "r²SCAN can choose the wrong magnetic order, or give one to a crystal that really has none."], "caution": "The crystal's structure or ground state is in some doubt; see the notes after the results.", "values": {"conductivity_W_per_m_K": 3.8, "conductivity_by_axis_W_per_m_K": {"a": 3.2, "b": 3.7, "c": 4.4}, "isotopically_pure_conductivity_W_per_m_K": 3.8, "conductivity_in_100_nm_grains_W_per_m_K": 3.0, "conductivity_by_axis_within_one_100_nm_grain_W_per_m_K": {"a": 2.6, "b": 2.9, "c": 3.5}, "frequency_below_which_heat_is_carried_in_100_nm_grains_cm-1": {"50%": 108, "90%": 247}, "percent_of_heat_by_the_lowest_three_branches_in_100_nm_grains": 54, "lattice_thermal_diffusivity_mm2_per_s": 1.5, "isochoric_heat_capacity_MJ_per_m3_K": 2.56, "heat_carriers": {"median_free_path_nm": 11, "median_speed_km_per_s": 3.6, "median_lifetime_ps": 2.9, "percent_of_heat_capacity_that_carries_half_the_heat": 1.0}, "frequency_below_which_heat_is_carried_cm-1": {"50%": 85, "90%": 219}, "percent_of_heat_by_frequency_cm-1": {"0 to 50": 27, "50 to 100": 30, "100 to 150": 18, "150 to 200": 12, "200 to 250": 5, "250 to 300": 3, "over 300": 4}, "percent_of_heat_by_branch": {"1": 28, "2": 23, "3": 12, "4": 9, "5": 3, "6": 3, "7 to 42": 22}, "modes_that_carry_the_most_heat": [{"branch": 2, "at": "q = (0, 1/5, 0)", "equivalent_wavevectors": 2, "frequency_cm-1": 26, "speed_km_per_s": 4.0, "lifetime_ps": 61, "percent_of_heat": 3.9}, {"branch": 2, "at": "q = (0, 0, 1/9)", "equivalent_wavevectors": 2, "frequency_cm-1": 30, "speed_km_per_s": 3.9, "lifetime_ps": 47, "percent_of_heat": 3.6}, {"branch": 1, "at": "q = (1/5, 1/5, 0)", "equivalent_wavevectors": 4, "frequency_cm-1": 39, "speed_km_per_s": 3.7, "lifetime_ps": 28, "percent_of_heat": 3.3}, {"branch": 1, "at": "q = (1/5, 0, 0)", "equivalent_wavevectors": 2, "frequency_cm-1": 29, "speed_km_per_s": 3.5, "lifetime_ps": 47, "percent_of_heat": 3.2}, {"branch": 1, "at": "q = (0, 0, 1/9)", "equivalent_wavevectors": 2, "frequency_cm-1": 27, "speed_km_per_s": 3.6, "lifetime_ps": 45, "percent_of_heat": 2.9}, {"branch": 1, "at": "q = (0, 1/5, 1/9)", "equivalent_wavevectors": 4, "frequency_cm-1": 37, "speed_km_per_s": 3.7, "lifetime_ps": 19, "percent_of_heat": 2.1}, {"branch": 3, "at": "q = (0, 1/5, 1/9)", "equivalent_wavevectors": 4, "frequency_cm-1": 69, "speed_km_per_s": 6.8, "lifetime_ps": 5.6, "percent_of_heat": 2.1}, {"branch": 1, "at": "q = (1/5, 0, 1/9)", "equivalent_wavevectors": 4, "frequency_cm-1": 44, "speed_km_per_s": 4.0, "lifetime_ps": 13, "percent_of_heat": 1.8}], "heat_capacity_weighted_anharmonic_linewidth_percent_of_frequency": 3.7, "cubic_forces_at_classical_thermal_displacements_percent_of_harmonic": 22, "four_phonon_percent_of_heat_carrying_phonons_scattering": 14, "tunnelling_percent_of_conductivity": 13}, "structure": {"cell": {"a": 8.338, "b": 10.185, "c": 5.011}, "sites": [["Ca", "4c", 0, 0.1078, 0.25], ["Ca", "8g", 0.2124, 0.384, 0.25], ["Mn", "4c", 0, 0.6995, 0.25], ["N", "4c", 0, 0.8745, 0.25], ["N", "8g", 0.1921, 0.6255, 0.25]], "relaxed_in": "r²SCAN", "starting_structure": "a calculated one from the Materials Project"}, "ground_state": {"method": "r²SCAN", "program": "dft", "energy_above_hull_meV_per_atom": 0, "magnetic_order": "antiferromagnetic"}, "notes_on_the_results": {"notes": ["The conductivity would be 17% higher without four-phonon scattering, and unchanged in the relaxation-time approximation.", "Our own correction for the longest sound waves, which phono3py's mesh samples poorly, gives 12% of the conductivity.", "Tunnelling isn't calculated again for the mean values without four-phonon scattering, with one isotope of each element and in grains, but is held at 0.47 W/(m K).", "By the fitted force constants, the lowest optical mode at Γ is 80 cm⁻¹, with 83% of its kinetic energy on Ca (61% on Ca2 and 22% on Ca1) and 12% on N; and the lowest mode of the waves that double the cell, at the zone-boundary point q = (1, 0, 0) ≡ (0, 1, 0), is 71 cm⁻¹, moving the atoms mostly along a, with 45% of its kinetic energy on Ca (42% on Ca2), 29% on Mn and 27% on N (23% on N2).", "A separate calculation of its harmonic spectrum, by frozen waves, found no imaginary mode at its own wavevectors.", "The remaining notes are on the crystal's structure and ground state.", "Without a U, the gap in r²SCAN of a compound with moments on an open d shell can be several times too narrow."]}, "run_times": {"this_property": ["Drawing of randomly displaced supercells: 3 s on 4 vCPUs (Intel Xeon).", "r²SCAN single point, 104 runs (spin-polarised): from 35 s (42 atoms, 3×3×3 k-mesh) to 5.4 min (70 atoms, 72 k-points) on 16 vCPUs (AMD EPYC), summing to 2.4 h.", "PBEsol+U single point, 5 runs (14 atoms, spin-polarised): from 10 s (24 k-points, light settings) to 38 s (192 k-points) on 4 vCPUs (AMD EPYC), summing to 1.8 min.", "PBEsol+U relaxation (14 atoms, 90 k-points, spin-polarised, 5 steps): 15 s on 16 vCPUs (AMD EPYC).", "PBEsol+U search for the lowest filling of the orbitals (14 atoms, 3×3×3 k-mesh, spin-polarised, light settings): 10 s on 4 vCPUs (AMD EPYC).", "PBEsol+U single point with band energies (14 atoms, 192 k-points, bands at 122 k-points, spin-polarised): 30 s on 16 vCPUs (AMD EPYC).", "PBEsol+U single point with band energies (14 atoms, 192 k-points, bands at 22 k-points, spin-polarised): 43 s on 4 vCPUs (AMD EPYC).", "PBEsol+U DFPT permittivity and Born charges with their ground state (14 atoms, 192 k-points, 768-point k-mesh for the field's response in a reduced basis, 1,280-point k-mesh for the sum of the electric susceptibility, spin-polarised): 6.3 min on 16 vCPUs (AMD EPYC).", "phono3py and FourPhonon, phonon Boltzmann transport with three-phonon scattering and randomly sampled four-phonon processes, after a fit of force constants to given forces (14 atoms, 450 three-phonon q-points): 3.2 min on 16 vCPUs (Intel Xeon).", "Together these used 41 vCPU-hours."]}}